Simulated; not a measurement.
{"material": "amorphous SiO₂/largely crystalline HfO₂ with an oxide layer of 75% Lu and 25% Be", "family": "dipole layers between amorphous silica and largely crystalline hafnia", "design": {"dopant": "Lu", "codopant": "Be", "share": 25}, "added_cations_1e14_per_cm2": {"Be": 1.81, "Lu": 5.44}, "method": "Learned potentials made this structure. NEP89 quenched the two films, and PET-MAD relaxed them, and then, with every mass set to 25 u, melted the middle of the stack at 5000 K, held it at 3200 K for 4.5 ps, cooled it to 1400 K in 9 ps and then to 100 K, and relaxed it. r²SCAN at 500 eV (PAW, Γ point, dipole correction) then relaxed it for up to 12 steps, towards 0.12 eV/Å. Atoms tagged 0 stayed where the potentials put them, and those tagged 2 moved as one body. The undoped stacks' and crystalline oxides' values were calculated beforehand in the DFT code, with the same PAW files. A threshold shift is the vacuum step of a blank, which is the same stack with a layer of HfO₂, less this stack's.", "check_against_measurements": "This method missed its check: for six elements, differences between mean shifts were 0.32 V off, where 0.25 was allowed and predicting no change gives 0.44. That supports a large change's direction, and not its size. The other quantities are unchecked. No measured shift was compared for Be. No measured shift was compared for Lu.", "limits": "There is no silicon channel, gate metal or fixed charge, and the layer was put at the interface by hand. The potentials have no explicit long-range electrostatics. PET-MAD's energies favour large dipoles more than r²SCAN's do, so it probably exaggerates differences between layers. The slab's free faces can set its gap. The melt's height is fixed by an assumed volume for each oxide, which the added thickness mostly repeats.", "note": "This is one small glass. Its step scatters from glass to glass by 0.6 to 1.2 V, depending on the layer, so only the mean of many is a prediction. A state's shares are as the DFT code divides it among the atoms, and another division would give other shares.", "zero_of_the_shifts": "The blank only adds HfO₂ to HfO₂, which should shift nothing, yet its vacuum step lies 0.26 ± 0.05 V from that of the stack with no layer, for an unknown cause. So the zero of these shifts is unsure by about that much, and those from the blank were mostly more negative than the measured ones. This layer's mean shift is negative from the blank and positive from the stack with no layer, so the calculation doesn't show which way it moves a threshold.", "threshold_shift_of_all_cells_V": {"mean": -0.246, "standard_error": 0.077, "cells": 128, "mean_from_the_stack_with_no_layer": 0.019}, "r2SCAN": {"vacuum_step_hafnia_less_silica_eV": -2.392, "slab_gap_eV": 2.76, "highest_filled_state_shares": {"Si": 0.03, "O": 0.87, "Hf": 0.0, "Lu": 0.1, "Be": 0.0}, "lowest_empty_state_shares": {"Si": 0.0, "O": 0.42, "Hf": 0.58, "Lu": 0.0, "Be": 0.0}, "threshold_shift_V": 0.884, "largest_force_left_eV_per_angstrom": 0.09, "dopants": {"Be": {"effective_coordination_number": 2.96, "oxygen_bond_angstrom": 1.512, "share_of_its_oxygens_on_Si": 0.83, "share_of_its_oxygens_on_Hf": 0.5}, "Lu": {"effective_coordination_number": 4.53, "oxygen_bond_angstrom": 2.157, "share_of_its_oxygens_on_Si": 0.48, "share_of_its_oxygens_on_Hf": 0.56}}, "Si_O_Si_bridges": 38, "oxygens_on_one_Si": 20, "O_O_bonds": 0}, "structure_from_the_learned_potentials": {"cell_angstrom": [10.5, 10.5, 29.0], "elements": "Si O O O O O O Si O Si O O Si O Si Si O O O O O O O Si O Si Si Si O Si O O Si O Si O O O Si Si O O O O O O Si Si O O O O O O Si Si O O O O O Si Si O O O O Si O Si O Si O Hf Hf O Hf Hf Hf O O Hf Hf O O Hf Hf O Hf O O O O O O O Hf O Hf Hf O O O Hf O O O O O O Hf O O Hf O O O Hf O O O Hf O O O Hf O Hf O O O O O O O Hf Hf O Hf Hf O O O O O O O Lu O Lu Be O O O Lu Lu Lu O O O Be Lu O", "tags": "0001010101010001011001101010100111000001011010011110001100101100101111101222212122212212112121222111122122112211111112222221122111212121122121111111111111111111111", "positions_angstrom": [[4.192, 7.309, 6.408], [10.113, 2.678, 7.084], [5.676, 0.878, 5.286], [4.62, 4.967, 12.171], [7.445, 2.252, 6.792], [5.233, 8.343, 10.542], [2.158, 2.069, 6.563], [5.072, 8.733, 12.161], [2.629, 6.923, 6.181], [9.631, 2.294, 15.764], [1.363, 6.406, 8.509], [2.529, 5.768, 10.786], [7.486, 5.762, 8.743], [6.693, 7.176, 8.63], [5.198, 10.013, 6.106], [8.628, 0.226, 9.938], [8.448, 8.192, 6.542], [7.885, 4.948, 10.067], [8.097, 8.952, 14.477], [10.499, 6.681, 6.141], [5.989, 3.708, 5.419], [3.753, 3.395, 10.212], [1.13, 8.108, 10.467], [3.377, 1.341, 7.359], [1.415, 10.122, 12.199], [1.363, 6.176, 6.881], [9.546, 9.434, 13.767], [5.959, 2.256, 6.169], [6.096, 7.85, 13.103], [1.162, 3.162, 7.245], [6.44, 9.789, 7.127], [8.582, 3.108, 14.734], [1.271, 6.533, 10.118], [10.126, 10.375, 10.429], [8.837, 1.728, 7.389], [5.156, 6.067, 6.049], [8.263, 9.516, 8.945], [6.666, 4.734, 7.789], [5.213, 7.354, 9.247], [7.294, 7.478, 14.138], [4.788, 8.552, 5.502], [5.412, 10.011, 15.235], [4.852, 5.831, 9.724], [4.737, 2.256, 7.269], [7.605, 0.518, 11.068], [1.644, 3.34, 8.8], [6.424, 5.077, 6.195], [0.761, 7.629, 15.406], [8.322, 6.443, 13.533], [6.243, 4.273, 14.17], [9.941, 3.577, 12.282], [8.926, 6.031, 8.059], [8.643, 1.626, 8.997], [3.774, 10.405, 6.775], [4.652, 4.479, 13.716], [7.036, 2.892, 14.426], [4.245, 7.67, 8.006], [7.83, 5.786, 5.694], [3.561, 8.513, 12.601], [1.404, 4.589, 6.558], [9.843, 8.523, 12.388], [0.391, 9.255, 11.332], [8.938, 6.659, 6.549], [8.978, 0.225, 6.777], [9.437, 0.444, 13.332], [2.813, 1.052, 8.856], [10.496, 5.775, 10.77], [2.494, 2.392, 9.856], [1.542, 2.161, 11.08], [3.936, 4.951, 10.726], [6.866, 6.945, 15.67], [8.029, 9.513, 7.335], [3.972, 3.003, 13.77], [9.494, 1.461, 23.287], [4.246, 9.294, 22.186], [0.748, 7.855, 23.71], [5.995, 1.459, 23.287], [2.493, 4.954, 19.437], [9.494, 6.71, 23.286], [7.486, 8.936, 17.37], [2.496, 8.177, 21.893], [7.744, 9.297, 22.189], [2.496, 6.707, 23.283], [2.551, 3.303, 18.334], [0.742, 5.414, 23.652], [0.745, 4.043, 22.184], [7.051, 0.047, 16.223], [7.74, 5.417, 23.659], [6.286, 1.135, 19.766], [9.368, 8.151, 18.958], [7.746, 2.609, 23.713], [6.156, 2.828, 18.796], [5.996, 2.929, 21.898], [4.479, 8.398, 17.344], [7.747, 7.858, 23.714], [4.245, 7.855, 23.712], [7.744, 4.047, 22.187], [4.298, 4.346, 20.13], [8.351, 7.123, 17.264], [5.907, 8.678, 18.775], [7.458, 9.552, 20.083], [2.496, 2.927, 21.892], [4.243, 2.606, 23.712], [4.331, 2.642, 17.722], [7.74, 0.168, 23.662], [9.483, 0.208, 21.702], [2.018, 8.001, 16.434], [4.05, 5.561, 14.719], [0.748, 2.605, 23.711], [2.491, 0.203, 21.701], [9.974, 6.452, 19.866], [8.847, 0.878, 16.173], [9.07, 5.583, 18.417], [4.712, 1.214, 14.196], [0.886, 9.53, 20.112], [8.269, 1.376, 19.452], [6.314, 2.004, 15.634], [0.746, 9.293, 22.185], [9.494, 8.182, 21.898], [5.991, 0.206, 21.702], [0.742, 0.164, 23.654], [4.245, 4.044, 22.184], [2.492, 5.453, 21.7], [6.499, 6.733, 18.586], [4.113, 1.444, 19.52], [5.996, 6.707, 23.286], [5.989, 5.456, 21.7], [2.671, 8.127, 18.54], [1.355, 6.827, 19.448], [4.181, 8.901, 19.924], [4.246, 0.164, 23.657], [7.783, 4.192, 20.157], [5.996, 8.18, 21.898], [0.326, 1.394, 19.348], [9.483, 5.457, 21.701], [6.087, 4.818, 19.32], [9.476, 10.241, 19.588], [9.495, 2.931, 21.898], [2.496, 1.458, 23.284], [2.181, 0.748, 19.621], [4.245, 5.413, 23.656], [9.979, 7.174, 16.294], [5.213, 4.508, 17.426], [0.574, 4.407, 20.069], [3.842, 1.471, 16.232], [0.294, 9.092, 14.78], [5.956, 0.206, 18.045], [0.553, 1.73, 12.96], [0.517, 2.136, 14.996], [9.489, 3.177, 19.066], [6.66, 0.73, 12.164], [6.582, 1.87, 13.213], [2.407, 10.132, 18.033], [5.4, 10.348, 12.428], [10.091, 5.659, 12.955], [4.821, 6.321, 16.428], [9.66, 3.864, 10.305], [0.964, 6.553, 14.25], [3.001, 0.165, 14.069], [3.452, 6.264, 18.269], [2.67, 9.679, 12.925], [3.319, 9.894, 16.052], [9.702, 3.178, 17.091]]}, "structure_after_r2SCAN": {"cell_angstrom": [10.5, 10.5, 29.0], "elements": "Si O O O O O O Si O Si O O Si O Si Si O O O O O O O Si O Si Si Si O Si O O Si O Si O O O Si Si O O O O O O Si Si O O O O O O Si Si O O O O O Si Si O O O O Si O Si O Si O Hf Hf O Hf Hf Hf O O Hf Hf O O Hf Hf O Hf O O O O O O O Hf O Hf Hf O O O Hf O O O O O O Hf O O Hf O O O Hf O O O Hf O O O Hf O Hf O O O O O O O Hf Hf O Hf Hf O O O O O O O Lu O Lu Be O O O Lu Lu Lu O O O Be Lu O", "tags": "0001010101010001011001101010100111000001011010011110001100101100101111101222212122212212112121222111122122112211111112222221122111212121122121111111111111111111111", "positions_angstrom": [[4.192, 7.309, 6.408], [10.113, 2.678, 7.084], [5.676, 0.878, 5.286], [4.577, 4.907, 12.164], [7.445, 2.252, 6.792], [5.208, 8.371, 10.504], [2.158, 2.069, 6.563], [4.951, 8.68, 12.107], [2.629, 6.923, 6.181], [9.457, 2.128, 15.679], [1.363, 6.406, 8.509], [2.517, 5.784, 10.78], [7.486, 5.762, 8.743], [6.693, 7.176, 8.63], [5.198, 10.013, 6.106], [8.54, 0.235, 9.942], [8.448, 8.192, 6.542], [7.858, 4.938, 10.07], [7.917, 8.819, 14.444], [10.499, 6.681, 6.141], [5.989, 3.708, 5.419], [3.741, 3.404, 10.178], [0.959, 8.044, 10.435], [3.377, 1.341, 7.359], [1.243, 9.995, 12.21], [1.363, 6.176, 6.881], [9.358, 9.312, 13.718], [5.959, 2.256, 6.169], [5.936, 7.765, 13.048], [1.162, 3.162, 7.245], [6.44, 9.789, 7.127], [8.403, 2.979, 14.683], [1.223, 6.475, 10.11], [10.017, 10.394, 10.496], [8.837, 1.728, 7.389], [5.156, 6.067, 6.049], [8.263, 9.516, 8.945], [6.666, 4.734, 7.789], [5.213, 7.354, 9.247], [7.117, 7.354, 14.068], [4.788, 8.552, 5.502], [5.232, 9.861, 15.16], [4.857, 5.837, 9.744], [4.737, 2.256, 7.269], [7.443, 0.533, 10.993], [1.644, 3.34, 8.8], [6.424, 5.077, 6.195], [0.53, 7.45, 15.329], [8.138, 6.312, 13.468], [6.043, 4.17, 14.248], [9.786, 3.42, 12.17], [8.926, 6.031, 8.059], [8.643, 1.626, 8.997], [3.774, 10.405, 6.775], [4.485, 4.363, 13.68], [6.854, 2.779, 14.392], [4.245, 7.67, 8.006], [7.83, 5.786, 5.694], [3.431, 8.423, 12.482], [1.404, 4.589, 6.558], [9.634, 8.43, 12.322], [0.218, 9.166, 11.315], [8.938, 6.659, 6.549], [8.978, 0.225, 6.777], [9.247, 0.329, 13.318], [2.813, 1.052, 8.856], [10.486, 5.633, 10.727], [2.496, 2.381, 9.855], [1.584, 2.093, 11.095], [3.913, 4.95, 10.708], [6.644, 6.811, 15.578], [8.029, 9.513, 7.335], [3.81, 2.889, 13.695], [9.191, 1.224, 23.164], [3.943, 9.057, 22.063], [0.444, 7.618, 23.588], [5.692, 1.222, 23.165], [2.206, 4.747, 19.302], [9.191, 6.473, 23.163], [7.289, 8.766, 17.313], [2.193, 7.941, 21.771], [7.441, 9.06, 22.066], [2.192, 6.47, 23.16], [2.26, 3.137, 18.176], [0.439, 5.178, 23.53], [0.442, 3.807, 22.062], [6.876, -0.136, 16.131], [7.437, 5.18, 23.537], [5.972, 0.932, 19.652], [9.094, 7.914, 18.878], [7.443, 2.372, 23.59], [5.868, 2.627, 18.702], [5.692, 2.693, 21.775], [4.243, 8.211, 17.231], [7.443, 7.622, 23.591], [3.941, 7.618, 23.589], [7.44, 3.81, 22.064], [3.998, 4.115, 20.013], [8.105, 6.924, 17.163], [5.646, 8.479, 18.664], [7.18, 9.316, 19.988], [2.192, 2.69, 21.77], [3.94, 2.369, 23.589], [4.051, 2.472, 17.618], [7.437, -0.069, 23.539], [9.18, -0.029, 21.579], [1.792, 7.79, 16.354], [3.793, 5.428, 14.649], [0.444, 2.369, 23.588], [2.187, -0.034, 21.578], [9.692, 6.212, 19.745], [8.675, 0.716, 16.12], [8.787, 5.358, 18.305], [4.55, 1.099, 14.115], [0.594, 9.296, 19.985], [7.965, 1.156, 19.338], [6.15, 1.827, 15.562], [0.442, 9.057, 22.062], [9.191, 7.945, 21.775], [5.687, -0.03, 21.579], [0.439, -0.072, 23.532], [3.942, 3.808, 22.062], [2.188, 5.216, 21.577], [6.239, 6.531, 18.463], [3.81, 1.247, 19.4], [5.692, 6.47, 23.164], [5.686, 5.219, 21.577], [2.398, 7.909, 18.407], [1.06, 6.592, 19.256], [3.912, 8.699, 19.822], [3.942, -0.073, 23.534], [7.482, 3.985, 20.046], [5.693, 7.943, 21.775], [0.032, 1.167, 19.23], [9.18, 5.22, 21.578], [5.79, 4.618, 19.208], [9.174, 10.021, 19.443], [9.192, 2.694, 21.775], [2.192, 1.221, 23.162], [1.889, 0.516, 19.497], [3.942, 5.176, 23.533], [9.75, 6.998, 16.22], [4.956, 4.306, 17.312], [0.291, 4.179, 19.965], [3.649, 1.295, 16.135], [0.094, 8.924, 14.727], [5.698, -0.003, 17.941], [0.399, 1.596, 12.86], [0.343, 1.998, 14.906], [9.198, 2.951, 18.959], [6.494, 0.706, 12.092], [6.403, 1.84, 13.128], [2.157, 9.928, 17.917], [5.265, 10.29, 12.39], [9.903, 5.497, 12.867], [4.609, 6.144, 16.346], [9.57, 3.762, 10.189], [0.764, 6.379, 14.179], [2.858, 0.036, 13.986], [3.255, 6.077, 18.223], [2.535, 9.565, 12.847], [3.139, 9.714, 15.944], [9.535, 3.012, 17.006]]}, "run_times": ["melt and quench of 2 cells with the learned potential PET-MAD, 64 runs (163 atoms): 2,660 to 5,688 s each on 4 vCPUs (AMD EPYC, Intel Xeon).", "r²SCAN relaxation, 128 runs (163 atoms): 134 to 571 s each on 16 vCPUs (AMD EPYC, Intel Xeon).", "HSE06 single point, 4 runs (163 atoms): 427 to 854 s each on 16 vCPUs (AMD EPYC, Intel Xeon)."]}